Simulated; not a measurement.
{"material": "amorphous SiO₂/largely crystalline HfO₂ with an oxide layer of 50% Sc and 50% Y", "family": "dipole layers between amorphous silica and largely crystalline hafnia", "design": {"dopant": "Y", "codopant": "Sc", "share": 50}, "added_cations_1e14_per_cm2": {"Sc": 3.63, "Y": 3.63}, "method": "Learned potentials made this structure. NEP89 quenched the two films, and PET-MAD relaxed them, and then, with every mass set to 25 u, melted the middle of the stack at 5000 K, held it at 3200 K for 4.5 ps, cooled it to 1400 K in 9 ps and then to 100 K, and relaxed it. r²SCAN at 500 eV (PAW, Γ point, dipole correction) then relaxed it for up to 12 steps, towards 0.12 eV/Å. Atoms tagged 0 stayed where the potentials put them, and those tagged 2 moved as one body. The undoped stacks' and crystalline oxides' values were calculated beforehand in the DFT code, with the same PAW files. A threshold shift is the vacuum step of a blank, which is the same stack with a layer of HfO₂, less this stack's.", "check_against_measurements": "This method missed its check: for six elements, differences between mean shifts were 0.32 V off, where 0.25 was allowed and predicting no change gives 0.44. That supports a large change's direction, and not its size. The other quantities are unchecked. Measured with Sc alone, in other stacks: −0.05 V for a whole film of its oxide, with fixed charge taken out (Adachi et al., ECS Transactions 11(4), 157, 2007). Measured with Y alone, in other stacks: −0.14 V for 0.1 nm of its oxide, and −0.22 V for 0.7 nm (Zheng et al., IEEE Transactions on Electron Devices, 2022).", "limits": "There is no silicon channel, gate metal or fixed charge, and the layer was put at the interface by hand. The potentials have no explicit long-range electrostatics. PET-MAD's energies favour large dipoles more than r²SCAN's do, so it probably exaggerates differences between layers. The slab's free faces can set its gap. The melt's height is fixed by an assumed volume for each oxide, which the added thickness mostly repeats.", "note": "This is one small glass. Its step scatters from glass to glass by 0.6 to 1.2 V, depending on the layer, so only the mean of many is a prediction. A state's shares are as the DFT code divides it among the atoms, and another division would give other shares.", "zero_of_the_shifts": "The blank only adds HfO₂ to HfO₂, which should shift nothing, yet its vacuum step lies 0.26 ± 0.05 V from that of the stack with no layer, for an unknown cause. So the zero of these shifts is unsure by about that much, and those from the blank were mostly more negative than the measured ones.", "threshold_shift_of_all_cells_V": {"mean": -0.287, "standard_error": 0.081, "cells": 128, "mean_from_the_stack_with_no_layer": -0.023}, "r2SCAN": {"vacuum_step_hafnia_less_silica_eV": -1.212, "slab_gap_eV": 4.172, "highest_filled_state_shares": {"O": 0.94, "Si": 0.0, "Hf": 0.03, "Y": 0.0, "Sc": 0.02}, "lowest_empty_state_shares": {"O": 0.4, "Si": 0.0, "Hf": 0.6, "Y": 0.0, "Sc": 0.0}, "threshold_shift_V": -0.613, "largest_force_left_eV_per_angstrom": 0.937, "dopants": {"Sc": {"effective_coordination_number": 4.83, "oxygen_bond_angstrom": 2.071, "share_of_its_oxygens_on_Si": 0.12, "share_of_its_oxygens_on_Hf": 0.62}, "Y": {"effective_coordination_number": 5.37, "oxygen_bond_angstrom": 2.292, "share_of_its_oxygens_on_Si": 0.16, "share_of_its_oxygens_on_Hf": 0.63}}, "Si_O_Si_bridges": 46, "oxygens_on_one_Si": 4, "O_O_bonds": 0}, "structure_from_the_learned_potentials": {"cell_angstrom": [10.5, 10.5, 29.0], "elements": "O Si O O O O O O Si Si O O O Si O O O Si O O Si O O O Si Si O Si Si Si Si O O O O O O Si Si O Si O Si O O O O O Si Si O O O Si O O O Si O O Si O Si O O Si Si O O O O O Hf O O O Hf O O O O O O O O O Hf O Hf O O O O O O O Hf O O O O O Hf O Hf O O O Hf O Hf Hf Hf O O O Hf O Hf Hf O O O Hf Hf O Hf O Hf O O Hf O O O Hf O Hf Hf Hf O Hf O O Y O O Y Sc O Y O O Sc O Y O Sc O O O O O Sc", "tags": "11000011000111110101000110110001100010001001010111000100100101010110100021211122221122221212212211122111121222221212111121122122212211111212211111111111111111111111", "positions_angstrom": [[1.247, 4.116, 11.467], [0.684, 1.26, 9.298], [7.84, 9.416, 5.735], [8.157, 5.403, 7.524], [1.144, 0.239, 5.982], [3.814, 4.537, 5.722], [6.884, 8.867, 10.238], [6.587, 0.926, 9.839], [5.002, 1.686, 6.257], [2.759, 5.348, 6.685], [5.724, 2.92, 5.512], [6.311, 2.759, 13.005], [4.48, 9.791, 10.1], [4.209, 9.196, 11.601], [8.154, 4.369, 14.771], [6.681, 7.176, 12.137], [7.448, 3.324, 9.033], [10.215, 3.759, 10.962], [1.737, 1.59, 8.104], [2.938, 9.888, 12.293], [8.158, 5.497, 5.897], [0.932, 2.723, 5.784], [3.029, 6.828, 6.104], [9.445, 4.802, 9.93], [9.77, 8.862, 12.038], [9.995, 9.21, 8.787], [9.886, 8.646, 10.37], [1.991, 3.312, 12.68], [6.322, 9.556, 6.301], [4.019, 7.942, 6.719], [8.679, 4.283, 8.575], [5.453, 5.86, 10.002], [9.874, 7.769, 13.221], [1.177, 5.092, 6.584], [6.14, 9.698, 7.919], [0.122, 8.522, 5.739], [1.585, 1.725, 12.739], [4.744, 5.787, 8.581], [5.435, 4.437, 5.966], [9.903, 0.354, 8.837], [5.356, 6.423, 11.529], [5.652, 0.36, 5.641], [0.051, 3.935, 6.362], [5.205, 5.068, 12.36], [9.838, 3.474, 7.756], [5.261, 3.052, 10.458], [8.956, 8.503, 7.775], [4.153, 7.549, 11.583], [1.627, 0.312, 11.957], [6.148, 2.368, 9.241], [4.578, 7.365, 8.156], [5.369, 8.294, 5.887], [9.338, 4.465, 5.408], [6.901, 8.77, 11.855], [8.583, 6.984, 5.497], [2.973, 9.179, 6.628], [10.469, 2.445, 10.067], [1.333, 9.26, 6.586], [5.412, 1.902, 7.803], [1.638, 0.491, 10.36], [9.041, 8.372, 6.153], [5.577, 9.525, 12.483], [1.845, 1.586, 6.484], [8.245, 9.46, 12.37], [5.596, 4.886, 7.528], [5.181, 3.438, 12.081], [5.988, 9.969, 9.474], [3.397, 1.702, 6.075], [0.293, 10.058, 12.413], [3.217, 5.222, 8.268], [0.969, 8.95, 8.142], [6.674, 5.241, 5.267], [6.462, 7.683, 23.306], [6.929, 4.299, 17.819], [10.418, 5.944, 23.68], [1.352, 5.77, 19.553], [8.042, 9.279, 18.261], [0.109, 9.713, 15.617], [2.36, 9.441, 23.727], [5.165, 9.432, 23.676], [2.678, 4.185, 21.903], [10.459, 4.196, 21.716], [4.115, 9.456, 19.911], [9.653, 0.939, 17.846], [2.36, 5.935, 23.721], [7.934, 0.686, 21.915], [6.46, 0.684, 23.303], [7.606, 9.437, 23.733], [0.054, 4.147, 19.652], [10.465, 0.688, 21.719], [4.878, 2.676, 15.766], [10.41, 2.448, 23.67], [2.684, 0.686, 21.912], [9.588, 4.06, 17.85], [5.215, 7.678, 21.718], [7.937, 7.69, 21.922], [3.174, 9.379, 18.106], [4.072, 5.916, 20.062], [9.281, 9.67, 19.985], [5.208, 4.182, 21.71], [2.354, 2.44, 23.722], [7.004, 0.584, 18.098], [5.598, 0.668, 19.675], [9.519, 7.865, 18.216], [2.941, 2.284, 18.234], [10.467, 7.702, 21.727], [4.112, 2.384, 20.079], [7.931, 4.192, 21.91], [3.798, 5.935, 22.193], [7.601, 2.437, 23.721], [9.049, 5.94, 22.206], [1.211, 4.189, 23.3], [2.834, 6.011, 18.227], [5.214, 0.679, 21.715], [1.861, 7.839, 18.096], [5.163, 5.928, 23.672], [5.603, 7.483, 19.67], [1.876, 5.336, 16.628], [0.396, 7.738, 19.612], [8.06, 2.47, 18.123], [5.159, 2.436, 23.669], [4.367, 9.402, 16.38], [4.389, 0.846, 18.033], [1.216, 7.69, 23.31], [1.211, 0.689, 23.304], [6.951, 7.514, 18.003], [3.8, 9.436, 22.198], [7.606, 5.933, 23.731], [9.044, 2.441, 22.196], [6.643, 5.811, 19.87], [10.416, 9.448, 23.69], [3.795, 2.436, 22.192], [6.625, 2.494, 19.641], [3.902, 4.141, 18.093], [6.631, 9.3, 19.778], [0.413, 1.023, 16.23], [9.952, 2.301, 15.089], [6.456, 4.185, 23.298], [0.282, 0.615, 19.614], [9.053, 9.441, 22.21], [2.685, 7.688, 21.915], [5.466, 4.204, 19.564], [9.319, 2.449, 20.032], [9.366, 5.876, 20.0], [3.324, 4.154, 15.441], [5.104, 5.608, 15.641], [1.974, 2.51, 16.465], [5.69, 7.653, 16.179], [8.307, 2.77, 13.74], [1.779, 0.418, 17.942], [5.756, 0.76, 16.175], [9.307, 3.429, 12.228], [9.234, 6.406, 16.162], [9.386, 8.199, 15.2], [3.632, 3.187, 12.611], [10.337, 4.54, 15.607], [1.618, 4.089, 14.048], [6.461, 4.041, 15.815], [4.372, 7.42, 18.011], [7.446, 2.203, 16.201], [1.352, 9.467, 19.976], [1.367, 2.543, 19.467], [7.569, 9.107, 16.076], [8.388, 6.001, 18.138]]}, "structure_after_r2SCAN": {"cell_angstrom": [10.5, 10.5, 29.0], "elements": "O Si O O O O O O Si Si O O O Si O O O Si O O Si O O O Si Si O Si Si Si Si O O O O O O Si Si O Si O Si O O O O O Si Si O O O Si O O O Si O O Si O Si O O Si Si O O O O O Hf O O O Hf O O O O O O O O O Hf O Hf O O O O O O O Hf O O O O O Hf O Hf O O O Hf O Hf Hf Hf O O O Hf O Hf Hf O O O Hf Hf O Hf O Hf O O Hf O O O Hf O Hf Hf Hf O Hf O O Y O O Y Sc O Y O O Sc O Y O Sc O O O O O Sc", "tags": "11000011000111110101000110110001100010001001010111000100100101010110100021211122221122221212212211122111121222221212111121122122212211111212211111111111111111111111", "positions_angstrom": [[1.514, 3.928, 10.87], [0.663, 1.29, 9.299], [7.84, 9.416, 5.735], [8.157, 5.403, 7.524], [1.144, 0.239, 5.982], [3.814, 4.537, 5.722], [7.099, 8.942, 10.239], [6.635, 0.953, 9.83], [5.002, 1.686, 6.257], [2.759, 5.348, 6.685], [5.724, 2.92, 5.512], [6.276, 2.601, 12.739], [4.639, 9.736, 10.171], [4.344, 9.221, 11.685], [7.987, 5.097, 13.755], [6.76, 7.076, 11.989], [7.448, 3.324, 9.033], [10.37, 3.84, 10.731], [1.737, 1.59, 8.104], [3.143, 10.108, 12.318], [8.158, 5.497, 5.897], [0.932, 2.723, 5.784], [3.029, 6.828, 6.104], [9.529, 4.907, 9.804], [10.025, 8.657, 11.927], [9.995, 9.21, 8.787], [9.965, 8.526, 10.289], [2.04, 3.378, 12.314], [6.322, 9.556, 6.301], [4.019, 7.942, 6.719], [8.679, 4.283, 8.575], [5.413, 5.874, 10.012], [10.25, 7.539, 13.024], [1.177, 5.092, 6.584], [6.14, 9.698, 7.919], [0.122, 8.522, 5.739], [1.474, 1.835, 12.73], [4.744, 5.787, 8.581], [5.435, 4.437, 5.966], [9.903, 0.354, 8.837], [5.348, 6.4, 11.541], [5.652, 0.36, 5.641], [0.051, 3.935, 6.362], [5.128, 5.003, 12.328], [9.838, 3.474, 7.756], [5.206, 3.095, 10.284], [8.956, 8.503, 7.775], [4.188, 7.571, 11.715], [1.713, 0.387, 11.96], [6.164, 2.362, 9.182], [4.578, 7.365, 8.156], [5.369, 8.294, 5.887], [9.338, 4.465, 5.408], [7.102, 8.654, 11.822], [8.583, 6.984, 5.497], [2.973, 9.179, 6.628], [10.25, 2.391, 10.017], [1.333, 9.26, 6.586], [5.412, 1.902, 7.803], [1.691, 0.643, 10.374], [9.041, 8.372, 6.153], [5.795, 9.425, 12.534], [1.845, 1.586, 6.484], [8.493, 9.169, 12.426], [5.596, 4.886, 7.528], [5.13, 3.371, 11.901], [6.109, 9.972, 9.484], [3.397, 1.702, 6.075], [0.49, 9.895, 12.267], [3.217, 5.222, 8.268], [0.969, 8.95, 8.142], [6.674, 5.241, 5.267], [6.344, 8.589, 22.399], [6.75, 5.152, 16.997], [10.3, 6.85, 22.772], [1.218, 6.702, 18.632], [7.941, 10.269, 17.45], [0.103, 10.596, 14.872], [2.242, 10.346, 22.819], [5.047, 10.338, 22.768], [2.561, 5.091, 20.995], [10.342, 5.102, 20.809], [4.009, 10.337, 18.984], [9.532, 1.739, 17.038], [2.243, 6.84, 22.813], [7.817, 1.592, 21.008], [6.343, 1.589, 22.395], [7.489, 10.342, 22.825], [-0.051, 5.087, 18.751], [10.348, 1.593, 20.812], [4.872, 3.737, 15.036], [10.293, 3.353, 22.763], [2.567, 1.591, 21.004], [9.376, 4.966, 17.067], [5.098, 8.583, 20.81], [7.82, 8.596, 21.014], [3.156, 10.286, 17.143], [3.95, 6.846, 19.146], [9.19, 10.458, 19.124], [5.09, 5.088, 20.802], [2.237, 3.345, 22.814], [6.869, 1.504, 17.199], [5.49, 1.586, 18.773], [9.556, 8.998, 17.049], [2.857, 3.185, 17.395], [10.35, 8.607, 20.819], [4.02, 3.302, 19.182], [7.814, 5.097, 21.002], [3.681, 6.84, 21.286], [7.484, 3.342, 22.814], [8.932, 6.846, 21.298], [1.093, 5.094, 22.392], [2.697, 6.973, 17.328], [5.096, 1.585, 20.807], [1.777, 8.799, 17.224], [5.046, 6.834, 22.764], [5.478, 8.438, 18.772], [1.729, 6.279, 15.733], [0.235, 8.702, 18.665], [7.995, 3.352, 17.316], [5.042, 3.341, 22.761], [4.332, 10.353, 15.432], [4.279, 1.736, 17.137], [1.099, 8.596, 22.402], [1.094, 1.595, 22.397], [6.872, 8.492, 17.207], [3.683, 10.342, 21.291], [7.489, 6.839, 22.823], [8.927, 3.346, 21.289], [6.502, 6.719, 18.967], [10.299, 10.354, 22.783], [3.677, 3.342, 21.284], [6.528, 3.395, 18.796], [3.749, 5.072, 17.209], [6.519, 10.261, 18.963], [0.461, 1.891, 15.477], [9.91, 3.28, 14.653], [6.339, 5.09, 22.39], [0.197, 1.515, 18.757], [8.936, 10.346, 21.303], [2.568, 8.594, 21.007], [5.331, 5.113, 18.665], [9.212, 3.332, 19.153], [9.249, 6.865, 19.086], [3.264, 5.11, 14.684], [5.082, 6.608, 14.798], [2.116, 3.249, 15.563], [5.683, 8.633, 15.274], [8.286, 3.242, 13.426], [1.692, 1.306, 17.161], [5.636, 1.777, 15.172], [9.687, 3.822, 12.143], [8.679, 7.116, 15.41], [9.328, 9.036, 14.939], [3.625, 2.99, 12.326], [10.108, 5.602, 14.381], [1.69, 4.591, 13.296], [6.409, 5.06, 14.97], [4.28, 8.367, 17.08], [7.418, 3.103, 15.367], [1.204, 10.352, 19.168], [1.232, 3.47, 18.56], [7.587, 10.043, 15.308], [8.101, 6.782, 17.339]]}, "run_times": ["melt and quench of 2 cells with the learned potential PET-MAD, 64 runs (164 atoms): 2,066 to 5,312 s each on 4 vCPUs (AMD EPYC, Intel Xeon).", "r²SCAN relaxation, 128 runs (164 atoms): 88 to 698 s each on 16 vCPUs (AMD EPYC, Intel Xeon).", "HSE06 single point, 4 runs (164 atoms): 453 to 908 s each on 16 vCPUs (AMD EPYC, Intel Xeon)."]}